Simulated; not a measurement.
{"formula": "Mn2I3Br", "space_group": "P3m1", "property": "effective masses", "method": {"name": "r²SCAN+U+rVV10 without spin–orbit coupling or phonons, as the bare bands' conductivity masses, averaged over each edge's carriers at 300 K", "program": "The DFT code and BoltzTraP2 26.3.1", "known_error": "We have no test on magnets, whose masses depend strongly on the functional and the U."}, "notes": ["A carrier's mass is the harmonic mean over directions.", "The distance to the next band is the least at one k-point, among the states within 0.1 eV of the edge.", "A density-of-states mass is that of one band with both spins which would hold as many carriers.", "Spin–orbit coupling on its heavy atoms can change the masses markedly.", "Spin–orbit coupling splits a degenerate valence top, and can make the holes' density-of-states mass lighter.", "The moments are held in their order, which a real crystal may have lost at 300 K. Another order, even of nearly the same energy, can halve or double a heavy mass.", "Values are capped at 50 mₑ. A heavier mass is only rough, and the interpolation's noise can make it far too light.", "These masses can depend strongly on the U, and with the same U two codes differed by a quarter in one of our tests. Real carriers in such a crystal may hop as small polarons, which are left out.", "The remaining notes are on the crystal's structure and ground state.", "In our tests on five chlorides and bromides, the gap in r²SCAN with a U was up to 1.5 eV too narrow.", "With spin–orbit coupling a gap in r²SCAN+U+rVV10 is usually too narrow, so it needn't be nearer the real one than the gap without.", "r²SCAN+U+rVV10 can choose the wrong magnetic order, or give one to a crystal that really has none."], "structure": {"cell": {"a": 4.083, "c": 13.379}, "sites": [["Mn", "1a", 0, 0, 0], ["Mn", "1b", "1/3", "2/3", 0.4824], ["I", "1a", 0, 0, 0.3563], ["I", "1b", "1/3", "2/3", 0.8732], ["I", "1c", "2/3", "1/3", 0.6091], ["Br", "1c", "2/3", "1/3", 0.1062]], "relaxed_in": "r²SCAN+U+rVV10 (U = 1.7 eV on Mn)", "starting_structure": "a calculated one, made by putting other elements into a structure from the Materials Project or the Crystallography Open Database and relaxing it with the learned potential PET-OMat"}, "values": {"electron_mass_mₑ": 1.2, "electron_masses_by_direction_mₑ": {"in the ab plane": 0.83, "along c": "over 50"}, "electron_density_of_states_mass_mₑ": 3.4, "effective_density_of_conduction_states_at_300_K_per_cm3": 1.6e+20, "conduction_bottom_at": "M", "distance_to_the_next_conduction_band_of_its_spin_eV": 0.46, "distance_to_the_conduction_bottom_of_the_other_spin_eV": 0.03, "hole_mass_mₑ": 1.7, "hole_masses_by_direction_mₑ": {"in the ab plane": 1.1, "along c": "over 50"}, "hole_density_of_states_mass_mₑ": 2.6, "effective_density_of_valence_states_at_300_K_per_cm3": 1e+20, "valence_top_at": "A", "distance_to_the_next_valence_band_of_its_spin_eV": 0.0, "distance_to_the_valence_top_of_the_other_spin_eV": 0.27}, "ground_state": {"method": "r²SCAN+U+rVV10", "program": "dft", "energy_above_hull_meV_per_atom": 12, "magnetic_order": "ferrimagnetic"}, "notes_on_the_results": {"notes": ["Electrons, whose edge lies at M: 0.83 mₑ in the ab plane and 77 along c, with a harmonic mean of 1.23. Their density-of-states mass, that of one band with both spins which would hold as many carriers as all their valleys do, is 3.38 mₑ. At the edge's own wavevector, the next band of its spin lies 0.64 eV higher. Among the states within 0.1 eV of the edge, that vertical distance falls to about 0.46 eV. The other spin's edge lies about 0.03 eV higher.", "Holes, whose edge lies at A: 1.14 mₑ in the ab plane and 750 along c, with a harmonic mean of 1.71. Their density-of-states mass, that of one band with both spins which would hold as many carriers as all their valleys do, is 2.56 mₑ. Two bands of one spin meet at the edge, to within 5 meV. The other spin's edge lies about 0.27 eV lower.", "The remaining notes are on the crystal's structure and ground state.", "The crystal's relaxation began in space group Cm with 6 atoms in the primitive cell, and ended within 0.03 Å of the higher symmetry of space group P3m1.", "Its opposed Mn moments are equal, as in an antiferromagnet, and it counts as ferrimagnetic only because no symmetry relates their sites."]}, "run_times": {"this_property": ["r²SCAN+U+rVV10 single point with band energies, 5 runs (6 atoms, 192 k-points, spin-polarised): from 20 s (bands at 292 k-points) to 44 s (bands at 320 k-points) on 16 vCPUs, summing to 2.5 min.", "BoltzTraP2, band interpolation and Boltzmann transport (6 atoms, 9 bands, 591 irreducible k-points): 10 s on 4 vCPUs (AMD EPYC).", "Together these used 40 vCPU-minutes."]}}